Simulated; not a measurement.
{"formula": "SrGaSi", "space_group": "Pmmm", "property": "plasma frequency and Fermi velocity", "method": {"name": "r²SCAN", "program": "The DFT code and BoltzTraP2 26.3.1", "known_error": "In our tests on 28 metals, its plasma frequencies missed the measured ones by 13% in the median and were mostly too high, most of all in the magnets Fe and FeSn, at 1.7 and 2.6 times the measured."}, "notes": ["BoltzTraP2 interpolated the bands from 252 irreducible k-points. The sums over the Fermi surface are at 300 K, without spin–orbit coupling. The plasma frequency is Drude's, unscreened. All electrons are taken to have one mean free path λ, which isn't calculated. Correlations that make electrons heavier are left out."], "values": {"plasma_frequency_eV": 3.79, "rms_fermi_velocity_1e5_m_per_s": 6.3, "resistivity_times_mean_free_path_1e-16_ohm_m2": 22.3, "lowest_plasma_frequency_eV": 2.81, "highest_plasma_frequency_eV": 4.25, "resistivity_times_mean_free_path_along_best_axis_1e-16_ohm_m2": 17.4, "resistivity_times_mean_free_path_along_worst_axis_1e-16_ohm_m2": 37.8}, "structure": {"cell": {"a": 4.181, "b": 4.744, "c": 7.223}, "sites": [["Sr", "1a", 0, 0, 0], ["Sr", "1d", 0.5, 0, 0.5], ["Ga", "2r", 0, 0.5, 0.3305], ["Si", "2t", 0.5, 0.5, 0.1627]], "relaxed_in": "r²SCAN", "starting_structure": "a calculated one from the Alexandria database"}, "ground_state": {"method": "r²SCAN", "program": "dft", "energy_above_hull_meV_per_atom": 0, "magnetic_order": "none"}, "notes_on_the_results": {"notes": ["The plasma frequency is 4.25 eV along a, 4.13 along c and 2.81 along b, with a root mean square of 3.79. On their own k-mesh, these sums have 0.33 states per eV and atom at the Fermi level.", "The resistivity times λ is 17.4 × 10⁻¹⁶ Ω m² along a, 19.8 along c and 37.8 along b, with a harmonic mean of 22.3."]}, "run_times": {"this_property": ["r²SCAN single point with band energies (6 atoms, 300 k-points, bands at 105 k-points): 15 s on 4 vCPUs (AMD EPYC).", "r²SCAN single point with band energies, 2 runs (6 atoms, 300 k-points): 7 s (bands at 252 k-points) and 9 s (bands at 320 k-points) on 16 vCPUs (AMD EPYC).", "BoltzTraP2, band interpolation and Boltzmann transport, 2 runs (6 atoms): 5 s (3 bands, 105 irreducible k-points) and 5 s (4 bands, 252 irreducible k-points) on 4 vCPUs (AMD EPYC).", "Together these used 5.9 vCPU-minutes."]}}